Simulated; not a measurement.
{"material": "amorphous Ti₃₉Al₃₇Hf₂₄ oxide", "family": "amorphous high-κ oxides", "design": {"base": "Hf", "second": "Al", "second_percent": 37, "third": "Ti", "third_percent": 39, "fourth": null, "fourth_percent": 0, "nitrogen": 0}, "nominal_atomic_percent": {"Al": 13.14, "Hf": 8.53, "O": 64.48, "Ti": 13.85}, "method": "The learned potential PET-MAD-S 1.6 cooled 6 melts of about 101 atoms (starting temperature 3800 to 4400 K) at 84 to 98 K/ps, with its pressure corrected to DFT's, to 45% of their starting temperature, and then to 300 K in a few ps. r²SCAN+rVV10 then relaxed each glass's atoms and volume at 0 K. Springs kept the hot anions from pairing. So fast a quench leaves more disorder than a real glass has, and the composition may really crystallise or unmix. VASP then calculated the cells in r²SCAN+rVV10 at one k-point, without spin. A cell counts as relaxed if no force is over 0.15 eV/Å. A learned potential proposes how the ions follow a strain or a field, and directions in which it slides are pinned. That can leave one cell's modulus a fifth too high. The moduli are Voigt's averages, an upper bound. Neighbours are counted within 1.32 times the cation's usual distance to its three nearest anions, and their means are over the cations. The mean bond length averages each kind of bond's median. The formation energy is from the elements' crystals and molecules, whose runs had their own cutoff and k-meshes, with no correction. The electrons' responses are plain r²SCAN's. The spectrum is of independent electrons on a finer mesh, with the empty bands raised by HSE06's shift. Tauc's line is fitted where α is 30,000 to 200,000 per cm, and no gap is given where it ends well below the cells' lowest transitions. The index is at 633 nm, from ε∞ in a finite field, with that spectrum's dispersion.", "check_against_measurements": {"summary": "Against measurements on dense films and bulk glasses of oxides and oxynitrides, this method's mean error, and its root-mean-square error in a change, were: density 1% low and 5% (45 cases); Young's modulus 18% low and 21% (29 cases); index 1% high and 3% (34 cases); dielectric constant κ 3% low and 37% (76 cases); Tauc gap 13% low and 23% (31 cases, and 1 with no value). Over amorphous materials of all sorts, they were 1% high and 2% for 50 bond lengths, and 1% high and 13% for 53 coordination numbers. No formation energy or thermal conductivity was compared.", "properties": {"density": {"bar": "met", "least_change_taken_as_resolved": "12%"}, "Young's modulus": {"bar": "missed, with an error in a change of 21% (23% among films), against a bar of 11% and 64% for predicting no change", "least_change_taken_as_resolved": "26%"}, "refractive index": {"bar": "missed, with an error in a change of 4.1% among films, against a bar of 3.5% and 19% for predicting no change", "least_change_taken_as_resolved": "7%"}, "dielectric constant κ": {"bar": "missed, with an error in a change of 37% (45% among films), against a bar of 15% and 90% for predicting no change", "least_change_taken_as_resolved": "57%"}, "Tauc gap": {"bar": "missed, with an error in a change of 23%, against a bar of 9% and 39% for predicting no change", "least_change_taken_as_resolved": "26%"}, "mean bond length": {"bar": "missed, with an error in a change of 2.7% among films, against a bar of 2% and 22% for predicting no change", "least_change_taken_as_resolved": "4%"}, "mean coordination number": {"bar": "missed, with an error in a change of 13% (15% among films), against a bar of 10% and 69% for predicting no change", "least_change_taken_as_resolved": "17%"}}}, "density_g_per_cm3": {"mean": 5.162, "standard_error": 0.06, "cells": 6}, "youngs_modulus_gpa": {"mean": 141.08, "standard_error": 5.203, "cells": 5}, "refractive_index": {"mean": 2.069, "standard_error": 0.016, "cells": 4}, "static_dielectric_constant": {"mean": 17.0, "standard_error": 0.856, "cells": 4}, "tauc_gap_ev": {"mean": 4.189, "standard_error": 0.064, "cells": 4}, "mean_coordination": {"mean": 5.435, "standard_error": 0.051, "cells": 6}, "mean_bond_length_angstrom": {"mean": 1.951, "standard_error": 0.006, "cells": 6}, "formation_energy_ev_per_atom": {"mean": -3.363, "standard_error": 0.007, "cells": 6}, "reuss_lower_bound_on_youngs_modulus_gpa": 132.981, "neighbours": {"Al": {"O": {"number": 4.662, "median_distance_angstrom": 1.818}}, "Hf": {"O": {"number": 6.462, "median_distance_angstrom": 2.114}}, "O": {"Al": {"number": 0.952, "median_distance_angstrom": 1.818}, "Hf": {"number": 0.857, "median_distance_angstrom": 2.114}, "Ti": {"number": 1.186, "median_distance_angstrom": 1.941}}, "Ti": {"O": {"number": 5.536, "median_distance_angstrom": 1.941}}}, "spectrum": {"note": "Near and below the gap it includes the defect states that so fast a quench leaves.", "photon_energy_ev": [3.2, 3.7, 4.2, 4.7, 5.2, 5.7, 6.2, 6.7, 7.2], "epsilon_2": [0.0, 0.0, 0.018, 0.507, 1.606, 2.873, 3.372, 3.475, 3.57]}, "notes_on_the_results": {"remarks": ["Cell 3 gave no elastic constants. They came out unstable, which this method's noise can cause.", "HSE06's highest filled and lowest empty levels at Γ, which may be a defect's, lie 4.25, 4.12, 4.34, 3.90 eV apart in the cells. It puts the six levels on each side of the gap 1.24 eV further apart, on average, than r²SCAN does.", "Tauc's line is fitted to the cells' mean r²SCAN spectrum of independent electrons, raised by that much, where α is 30,000 to 200,000 cm⁻¹. α first reaches 10,000 cm⁻¹ at 4.45 eV and 100,000 cm⁻¹ at 5.00 eV.", "The cells' own indices are 2.027, 2.102, 2.082, 2.065, and those cells' mean density is 5.175 g/cm³."]}, "run_times": ["melt and quench on the learned potential PET-MAD-S 1.6 (with VASP's single points, to correct its pressure), 6 runs (96 to 104 atoms): 5,062 to 10,823 s each on 4 vCPUs (AMD EPYC).", "r²SCAN+rVV10 relaxation in VASP, 6 runs (96 to 104 atoms): 272 to 1,405 s each on 16 vCPUs (AMD EPYC, Intel Xeon).", "r²SCAN response to a field in VASP, 4 runs (96 to 104 atoms): 709 to 2,254 s each on 16 vCPUs (AMD EPYC, Intel Xeon).", "r²SCAN+rVV10 force constants in VASP, 4 runs (96 to 104 atoms): 681 to 1,100 s each on 16 vCPUs (AMD EPYC, Intel Xeon).", "r²SCAN+rVV10 elastic constants in VASP, 5 runs (96 to 104 atoms): 981 to 4,061 s each on 16 vCPUs (AMD EPYC, Intel Xeon).", "HSE06 levels in VASP, 4 runs (96 to 104 atoms): 156 to 373 s each on 16 vCPUs (AMD EPYC, Intel Xeon).", "r²SCAN optical spectrum in VASP, 4 runs (96 to 104 atoms): 598 to 1,093 s each on 16 vCPUs (AMD EPYC).", "r²SCAN+rVV10 elastic constants in VASP, with no result: 1,167 s on 16 vCPUs (AMD EPYC)."]}